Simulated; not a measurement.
{"formula": "Nb5Mo4Al", "space_group": "P4/mmm", "property": "relaxed structure and formation energy", "method": {"name": "r²SCAN", "program": "dft", "known_error": "On alloys and other crystals with few anions or none in our tests, it missed measured formation enthalpies by 0.05 eV per atom and volumes by 1.5% on average. Its competing phases and elements may have used any of our builds. Put on one zero, their energies agreed within 0.13 meV per atom in nine of ten, but about one magnetic run in fifty ended in another state."}, "notes": ["A learned potential took the relaxation's first steps, and DFT finished it. No distortion of lower symmetry was looked for, except any that an order of spins or orbitals brings, so the crystal may be unstable against one.", "The hull is built from a list of measured and predicted phases of these elements, in the same method. Most of those were relaxed by a learned potential and then loosely by DFT, which in a few left the potential's cell as it was.", "In our tests the cohesive energies of 22 transition metals missed by 0.4 eV per atom on average, and a compound carries its elements' errors in proportion.", "The states at the Fermi level are averaged over about 0.1 eV.", "A label such as Nb1 counts that element's sites, in the structure's order.", "The formation energy is relative to bcc Nb, bcc Mo and fcc Al.", "Our list of phases has no other structure of this formula, so none was compared."], "values": {"formation_energy_eV_per_atom": -0.161, "energy_above_hull_meV_per_atom": 36, "cohesive_energy_eV_per_atom": 5.99, "band_gap_eV": 0.0, "states_at_fermi_level_per_eV_per_atom": 0.48, "unenhanced_sommerfeld_coefficient_mJ_per_K2_per_mol_of_atoms": 1.13, "density_g_per_cm3": 8.68, "volume_Å3_per_atom": 16.74, "magnetic_order": "none", "dimensions_of_bonding": 3, "is_polar": false, "nearest_neighbours_Å": {"Nb–Mo": 2.73, "Nb–Al": 2.79}, "neighbours": {"Nb1": "8 Mo at 2.81 Å and 6 Nb (2 at 3.17 and 4 at 3.26 Å)", "Nb2": "8 Mo (4 at 2.79 and 4 at 2.84 Å) and 6 Nb (1 at 3.11, 1 at 3.17 and 4 at 3.26 Å)", "Nb3": "4 Mo at 2.73 Å, 4 Al at 2.79 Å and 6 Nb (1 at 3.11, 1 at 3.15 and 4 at 3.26 Å)", "Mo1": "8 Nb (4 at 2.79 and 4 at 2.81 Å) and 6 Mo (1 at 3.21, 1 at 3.22 and 4 at 3.26 Å)", "Mo2": "8 Nb (4 at 2.73 and 4 at 2.84 Å), 1 Al at 3.04 Å and 5 Mo (1 at 3.22 and 4 at 3.26 Å)", "Al": "8 Nb at 2.79 Å, 2 Mo at 3.04 Å and 4 Al at 3.26 Å"}, "lowest_mixture_of_other_formulas": [{"formula": "Nb4Mo5", "space_group": "P-3m1", "share_of_atoms": 0.694, "formation_energy_eV_per_atom": -0.133, "structure_is_by_analogy": true}, {"formula": "Nb2Al", "space_group": "P4_2/mnm", "share_of_atoms": 0.283, "formation_energy_eV_per_atom": -0.349, "structure_is_from": "the Materials Project"}, {"formula": "NbMo5Al2", "space_group": "Pm", "share_of_atoms": 0.023, "formation_energy_eV_per_atom": -0.275, "structure_is_from": "our own calculations"}], "energy_above_that_mixture_meV_per_atom": 36}, "structure": {"cell": {"a": 3.263, "c": 15.72}, "sites": [["Nb", "1a", 0, 0, 0], ["Nb", "2g", 0, 0, 0.2018], ["Nb", "2g", 0, 0, 0.3998], ["Mo", "2h", 0.5, 0.5, 0.102], ["Mo", "2h", 0.5, 0.5, 0.3066], ["Al", "1d", 0.5, 0.5, 0.5]], "relaxed_in": "r²SCAN", "before_relaxation": {"source": "a calculated one from the Alexandria database", "space_group": "P4/mmm", "cell": {"a": 3.278, "c": 15.762}, "sites": [["Nb", "1a", 0, 0, 0], ["Nb", "2g", 0, 0, 0.202], ["Nb", "2g", 0, 0, 0.4005], ["Mo", "2h", 0.5, 0.5, 0.102], ["Mo", "2h", 0.5, 0.5, 0.3067], ["Al", "1d", 0.5, 0.5, 0.5]]}}, "notes_on_the_results": {"notes": ["No lower state came from starting with parallel or opposed spins."]}, "run_times": {"relaxation_and_ground_state": ["The learned potential PET-MAD, first guess at the structure, which DFT may not use (10 atoms): 11 s on 4 vCPUs (AMD EPYC).", "r²SCAN single point, 7 runs (10 atoms): from 9 s (256 k-points, light settings) to 25 s (256 k-points, spin-polarised, light settings) on 4 vCPUs (AMD EPYC), summing to 1.7 min.", "r²SCAN single point, 4 runs (20 atoms, 128 k-points, spin-polarised, light settings): 11 to 14 s each on 16 vCPUs (AMD EPYC), summing to 50 s.", "r²SCAN relaxation, 2 runs (10 atoms): 9 s (256 k-points, 6 steps) and 13 s (512 k-points, 4 steps) on 16 vCPUs (AMD EPYC).", "r²SCAN single point with band energies (10 atoms, 288 k-points, bands at 141 k-points): 10 s on 16 vCPUs (AMD EPYC).", "Together these used 30 vCPU-minutes."]}}